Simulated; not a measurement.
{"formula": "ScTi2Zn9", "space_group": "R-3m", "property": "plasma frequency and Fermi velocity", "method": {"name": "r²SCAN", "program": "The DFT code and BoltzTraP2 26.3.1", "known_error": "In our tests on 28 metals, its plasma frequencies missed the measured ones by 13% in the median and were mostly too high, most of all in the magnets Fe and FeSn, at 1.7 and 2.6 times the measured."}, "notes": ["BoltzTraP2 interpolated the bands from 290 irreducible k-points. The sums over the Fermi surface are at 300 K, without spin–orbit coupling. The plasma frequency is Drude's, unscreened. All electrons are taken to have one mean free path λ, which isn't calculated. Correlations that make electrons heavier are left out.", "These are the figures of the magnetic order that is given, and can change much with that order.", "The remaining notes are on the crystal's structure and ground state.", "r²SCAN can give a metal moments that are too large, or that the real one lacks, and can choose the wrong order."], "values": {"plasma_frequency_eV": 3.71, "rms_fermi_velocity_1e5_m_per_s": 4.92, "resistivity_times_mean_free_path_1e-16_ohm_m2": 18.6, "lowest_plasma_frequency_eV": 3.62, "highest_plasma_frequency_eV": 3.76, "resistivity_times_mean_free_path_along_best_axis_1e-16_ohm_m2": 18.2, "resistivity_times_mean_free_path_along_worst_axis_1e-16_ohm_m2": 19.5, "spin_polarisation_of_current_percent": -17}, "structure": {"cell": {"a": 5.06, "c": 24.578}, "sites": [["Sc", "3a", 0, 0, 0], ["Ti", "6c", 0, 0, 0.1473], ["Zn", "3b", 0, 0, 0.5], ["Zn", "6c", 0, 0, 0.3348], ["Zn", "18h", 0.1635, 0.8365, 0.2479]], "relaxed_in": "r²SCAN", "starting_structure": "a calculated one from the Alexandria database"}, "ground_state": {"method": "r²SCAN", "program": "dft", "energy_above_hull_meV_per_atom": 12, "magnetic_order": "ferromagnetic"}, "notes_on_the_results": {"notes": ["The plasma frequency is 3.76 eV in the ab plane and 3.62 along c, with a root mean square of 3.71.", "The resistivity times λ is 18.2 × 10⁻¹⁶ Ω m² in the ab plane and 19.5 along c, with a harmonic mean of 18.6.", "The mean plasma frequency is 2.39 eV for the majority spin and 2.84 eV for the minority spin, which add in squares. In these sums the two spins have 0.17 and 0.16 states per eV and atom, with root-mean-square velocities of 4.45 and 5.36 × 10⁵ m/s. With one relaxation time, the current's spin polarisation is 17%, in favour of the minority spin."]}, "run_times": {"this_property": ["r²SCAN single point with band energies, 5 runs (12 atoms, 512 k-points, spin-polarised): from 16 s (bands at 58 k-points) to 55 s (bands at 320 k-points) on 16 vCPUs (AMD EPYC), summing to 3.1 min.", "BoltzTraP2, band interpolation and Boltzmann transport, 3 runs (12 atoms): from 7 s (12 bands, 58 irreducible k-points) to 8 s (13 bands, 132 irreducible k-points) on 4 vCPUs (AMD EPYC), summing to 22 s.", "Together these used 51 vCPU-minutes."]}}